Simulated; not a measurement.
{"formula": "BaCa3Ir", "space_group": "Pm-3m", "property": "Mössbauer parameters", "of": {"nucleus": "193Ir"}, "method": {"name": "r²SCAN", "program": "dft", "known_error": "These runs use the DFT code's usual PAW data, as the ground state did."}, "notes": ["The hyperfine field rests on the calculated magnetic order, leaves out its orbital and dipolar parts, which can be as large, and isn't given as a value. It has hardly been tested at this nucleus, and may be several times off.", "Spin–orbit coupling is left out, which can move the gradients at and beside Ir. In our tests it moved some heavy elements' by next to nothing, and Bi's in Bi₂Se₃ by over half.", "The gradients are those of the magnetic state, whose order, uneven filling of the orbitals or slight distortion can give a site a gradient or an asymmetry that the structure's symmetry forbids.", "A range runs over a site's atoms, which the magnetic state makes differ.", "The remaining notes are on the crystal's structure and ground state.", "r²SCAN can give a metal moments that are too large, or that the real one lacks, and can choose the wrong order."], "caution": "The crystal's structure or ground state is in some doubt; see the notes after the results.", "values": {"sites": {"Ir": {"isomer_shift_mm_per_s": {"from": 1.97, "to": 2.07}, "quadrupole_splitting_mm_per_s": {"from": -0.24, "to": 0.11}, "Vzz_1e21_V_per_m2": {"from": -1.56, "to": 0.73}, "asymmetry": 0, "Vzz_axis": "along ⟨100⟩ (towards a neighbouring Ca)", "contact_hyperfine_field_T": null}}}, "structure": {"cell": {"a": 5.688}, "sites": [["Ba", "1a", 0, 0, 0], ["Ca", "3c", 0, 0.5, 0.5], ["Ir", "1b", 0.5, 0.5, 0.5]], "relaxed_in": "r²SCAN", "starting_structure": "a calculated one from the Alexandria database"}, "ground_state": {"method": "r²SCAN", "program": "dft", "energy_above_hull_meV_per_atom": null, "magnetic_order": "antiferromagnetic"}, "notes_on_the_results": {"notes": ["The parameters are for atoms at rest. Velocities are for the γ ray of 73 keV. The splitting has the sign of eQVzz, for the ground level's tabulated quadrupole moment Q of +751 mb (Stone, IAEA, INDC(NDS)-0833, 2021).", "At Ir, a coarser mesh of k-points changes the quadrupole splitting by 0.03 mm/s.", "At Ir the calculation gives a contact hyperfine field of size 0.0 to 128.2 T.", "The isomer shift is against Ir metal, from the density at the nucleus by a straight line that is fitted to the measured shifts of 7 sites. So few sites make the known error itself unsure, and five of them are complex ions, which we calculated in salts of our own choice.", "The structure's symmetry would allow no gradient at Ir, but the magnetic order, or a distortion too slight to be shown, breaks that symmetry.", "The remaining notes are on the crystal's structure and ground state.", "In its magnetic order, a distortion shifts atoms by up to 0.02 Å, which is averaged out in the structure that is given.", "We don't give the energy above the hull, which is in doubt."]}, "run_times": {"this_property": ["r²SCAN single point with electric field gradients (20 atoms, 256 k-points, spin-polarised): 9.9 min on 16 vCPUs (Intel Xeon).", "r²SCAN single point with electric field gradients on a coarser k-mesh as a check (20 atoms, 144 k-points, spin-polarised): 5.8 min on 4 vCPUs (Intel Xeon).", "Together these used 3.0 vCPU-hours."]}}